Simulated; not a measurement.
{"formula": "Fe4CoSi", "space_group": "P4/mmm", "property": "altermagnetism and spin splitting", "method": {"name": "r²SCAN", "program": "dft", "known_error": "Its classing of a given order agreed with a second analysis for all 137 antiferromagnets in our tests, so it is as sure as the calculated order and structure."}, "notes": ["The remaining notes are on the crystal's structure and ground state.", "r²SCAN puts the magnetic metals Cr, Fe and Co too low in energy beside many of their compounds, so one that has been made can seem unstable, most of all where that element is among its competing phases.", "r²SCAN can give a metal moments that are too large, or that the real one lacks, and can choose the wrong order."], "caution": "The crystal's structure or ground state is in some doubt; see the notes after the results.", "structure": {"cell": {"a": 2.846, "c": 8.261}, "sites": [["Fe", "2g", 0, 0, 0.3391], ["Fe", "2h", 0.5, 0.5, 0.1703], ["Co", "1a", 0, 0, 0], ["Si", "1d", 0.5, 0.5, 0.5]], "relaxed_in": "r²SCAN", "starting_structure": "a calculated one from the Alexandria database"}, "values": {"is_altermagnet": false, "largest_spin_moment_within_a_sphere_μB": 2.94}, "ground_state": {"method": "r²SCAN", "program": "dft", "energy_above_hull_meV_per_atom": 69, "magnetic_order": "antiferromagnetic"}, "notes_on_the_results": {"notes": ["In the calculated order, spins are parallel out to 2.46 Å, and opposed in all of the Fe1–Fe1 pairs at 2.66 Å and in none of the Co–Fe1 pairs at 2.80 Å. An element's sites are numbered as they come in the structure. The real crystal's pattern can be another.", "It isn't an altermagnet, since a translation takes one spin's atoms to the other's, which makes the two spins' bands the same at every k-point. None of the orders that were searched is one.", "The remaining notes are on the crystal's structure and ground state.", "Against the structure on which the magnetic orders were first compared, the lowest one's relaxation strains the crystal by up to 2.4%."]}}